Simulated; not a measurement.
{"material": "amorphous SiO₂/largely crystalline HfO₂ with an oxide layer of 50% Ba and 50% Dy", "family": "dipole layers between amorphous silica and largely crystalline hafnia", "design": {"dopant": "Dy", "codopant": "Ba", "share": 50}, "added_cations_1e14_per_cm2": {"Ba": 3.63, "Dy": 3.63}, "method": "Learned potentials made this structure. NEP89 quenched the two films, and PET-MAD relaxed them, and then, with every mass set to 25 u, melted the middle of the stack at 5000 K, held it at 3200 K for 4.5 ps, cooled it to 1400 K in 9 ps and then to 100 K, and relaxed it. r²SCAN in our DFT code at 500 eV (PAW, Γ point, dipole correction) then relaxed it for up to 12 steps, towards 0.12 eV/Å. Atoms tagged 0 stayed where the potentials put them, and those tagged 2 moved as one body. The undoped stacks' and crystalline oxides' values were calculated beforehand in our DFT code, with the same PAW files. A threshold shift is the vacuum step of a blank, which is the same stack with a layer of HfO₂, less this stack's. The learned potential is poor for open 4f shells, so it melted Y in place of Dy, and only the DFT relaxation tells the two apart. There Dy is trivalent, with its 4f electrons held in the core, so their levels are left out of the gap.", "check_against_measurements": "This method missed its check: for six elements, differences between mean shifts were 0.32 V off, where 0.25 was allowed and predicting no change gives 0.44. That supports a large change's direction, and not its size. The other quantities are unchecked. No measured shift was compared for Ba. Measured with Dy alone, in other stacks: about −0.25 V from a 1 nm cap, of which an unknown share reached the interface (Van Elshocht et al., Journal of Vacuum Science and Technology B 27, 209, 2009).", "limits": "There is no silicon channel, gate metal or fixed charge, and the layer was put at the interface by hand. The potentials have no explicit long-range electrostatics. PET-MAD's energies favour large dipoles more than r²SCAN's do, so it probably exaggerates differences between layers. The slab's free faces can set its gap. The melt's height is fixed by an assumed volume for each oxide, which the added thickness mostly repeats.", "note": "This is one small glass. Its step scatters from glass to glass by 0.6 to 1.2 V, depending on the layer, so only the mean of many is a prediction. A state's shares are as our DFT code divides it among the atoms, and another division would give other shares.", "caution": "Some of these results are doubtful; see the notes after them.", "zero_of_the_shifts": "The blank only adds HfO₂ to HfO₂, which should shift nothing, yet its vacuum step lies 0.26 ± 0.05 V from that of the stack with no layer, for an unknown cause. So the zero of these shifts is unsure by about that much, and those from the blank were mostly more negative than the measured ones.", "threshold_shift_of_all_cells_V": {"mean": -0.98, "standard_error": 0.08, "cells": 128, "mean_from_the_stack_with_no_layer": -0.715}, "r2SCAN": {"vacuum_step_hafnia_less_silica_eV": -1.911, "slab_gap_eV": 3.66, "highest_filled_state_shares": {"O": 0.9, "Si": 0.04, "Hf": 0.0, "Dy": 0.0, "Ba": 0.06}, "lowest_empty_state_shares": {"O": 0.43, "Si": 0.01, "Hf": 0.45, "Dy": 0.07, "Ba": 0.04}, "threshold_shift_V": -0.013, "largest_force_left_eV_per_angstrom": 0.232, "dopants": {"Ba": {"effective_coordination_number": 6.15, "oxygen_bond_angstrom": 2.76, "share_of_its_oxygens_on_Si": 0.71, "share_of_its_oxygens_on_Hf": 0.46}, "Dy": {"effective_coordination_number": 5.2, "oxygen_bond_angstrom": 2.251, "share_of_its_oxygens_on_Si": 0.45, "share_of_its_oxygens_on_Hf": 0.55}}, "Si_O_Si_bridges": 39, "oxygens_on_one_Si": 18, "O_O_bonds": 0}, "structure_from_the_learned_potentials": {"cell_angstrom": [10.5, 10.5, 29.0], "elements": "O O O O O Si O Si O O O O Si O Si O Si O Si O O O O Si O Si Si Si O Si O O O Si O Si Si O Si Si O O Si O O Si O Si O O O O O O O Si Si O O O O Si O O O O O O Si O O Si O O O O Hf O Hf Hf Hf Hf O O O O O O O Hf O O O O O O Hf O Hf Hf O O O O O O Hf O O O O Hf O Hf O O O Hf O Hf O O O O Hf O O O O O Hf Hf Hf O O Hf Hf O O Hf O Hf Hf Hf O O Dy Ba O O Dy O Dy O O Dy Ba Ba O Ba O O", "tags": "111010001010100110011111111010010001111111010010001100111010000001000010112111222221212221211121221211112122112121212222221122122212111112112112111111111111111111", "positions_angstrom": [[4.736, 1.263, 10.331], [2.46, 7.627, 9.673], [8.454, 7.099, 12.087], [7.817, 4.798, 7.823], [10.041, 3.921, 12.116], [1.522, 1.25, 6.072], [5.402, 3.393, 7.566], [4.64, 0.647, 6.204], [8.49, 9.338, 10.436], [2.52, 8.545, 5.252], [4.057, 4.557, 9.614], [1.077, 5.396, 6.553], [4.657, 0.079, 9.227], [9.558, 6.74, 7.784], [8.636, 4.002, 6.667], [9.39, 1.071, 9.161], [1.436, 7.074, 10.822], [3.071, 0.876, 5.958], [10.462, 2.067, 8.426], [6.85, 9.641, 13.153], [8.363, 4.762, 15.594], [7.86, 6.938, 9.658], [5.66, 1.455, 12.836], [0.178, 4.248, 10.659], [0.576, 3.021, 9.662], [7.112, 4.768, 16.573], [7.119, 0.685, 12.847], [1.106, 8.886, 5.97], [8.783, 9.838, 15.697], [4.436, 5.568, 5.571], [0.708, 10.421, 5.51], [3.263, 0.502, 12.518], [4.964, 9.688, 5.57], [10.241, 6.297, 6.365], [1.336, 2.779, 5.467], [4.904, 5.773, 13.522], [7.946, 0.735, 15.647], [1.312, 5.432, 10.777], [4.681, 4.276, 11.08], [9.1, 0.348, 10.612], [4.334, 5.615, 11.965], [9.335, 4.944, 9.934], [2.011, 4.146, 6.099], [10.467, 0.261, 11.436], [1.316, 8.785, 7.596], [4.153, 4.334, 8.051], [3.867, 3.083, 11.84], [5.995, 3.208, 6.042], [0.04, 7.7, 5.587], [4.352, 5.691, 7.192], [1.886, 7.731, 12.244], [6.508, 5.689, 13.419], [7.597, 3.036, 5.936], [9.241, 5.176, 5.698], [3.038, 10.162, 9.22], [4.332, 1.529, 11.862], [8.869, 7.801, 10.697], [9.753, 3.099, 7.408], [10.453, 7.639, 10.42], [5.626, 4.54, 5.177], [3.855, 8.33, 7.491], [4.02, 8.399, 5.862], [4.667, 7.1, 5.125], [5.421, 1.825, 5.438], [1.115, 1.322, 7.618], [5.558, 9.361, 9.598], [2.792, 3.655, 7.452], [5.012, 0.698, 7.788], [2.661, 8.774, 8.514], [3.067, 4.83, 5.057], [6.271, 4.106, 10.997], [8.626, 5.834, 8.753], [4.377, 7.236, 13.98], [5.697, 3.14, 19.573], [2.383, 2.124, 23.941], [7.964, 1.349, 14.106], [5.855, 6.876, 18.435], [4.198, 7.899, 18.028], [7.633, 8.522, 23.514], [2.381, 5.935, 22.419], [0.632, 8.523, 23.517], [0.633, 3.271, 23.516], [7.633, 7.048, 22.126], [9.507, 0.456, 20.241], [0.632, 9.773, 21.932], [7.678, 5.247, 18.114], [0.633, 1.8, 22.127], [5.883, 7.377, 23.94], [0.633, 4.523, 21.934], [7.48, 4.238, 19.913], [9.38, 9.816, 23.888], [9.452, 8.332, 19.923], [0.501, 6.923, 17.85], [3.141, 2.749, 16.651], [9.381, 2.124, 23.94], [0.435, 10.296, 17.919], [4.133, 8.521, 23.518], [7.631, 1.799, 22.126], [4.086, 4.348, 19.948], [5.882, 5.935, 22.418], [6.437, 0.791, 16.245], [8.074, 2.62, 18.995], [4.257, 5.342, 18.214], [2.737, 3.036, 19.654], [2.382, 7.375, 23.943], [2.207, 0.451, 20.082], [5.881, 0.686, 22.416], [9.382, 7.375, 23.942], [6.038, 0.447, 20.158], [2.168, 8.363, 19.541], [4.13, 4.521, 21.935], [0.648, 9.553, 19.853], [7.632, 9.772, 21.931], [9.266, 6.747, 18.696], [4.13, 9.771, 21.933], [6.079, 3.498, 16.808], [2.38, 9.816, 23.891], [2.381, 0.686, 22.417], [0.632, 7.05, 22.128], [9.382, 0.687, 22.415], [5.882, 2.126, 23.941], [5.881, 4.567, 23.893], [2.58, 5.838, 16.358], [5.933, 5.672, 20.214], [7.632, 3.271, 23.517], [4.132, 1.799, 22.128], [7.663, 7.848, 18.112], [4.132, 7.048, 22.13], [7.63, 4.522, 21.934], [2.379, 4.566, 23.894], [4.119, 4.438, 16.348], [9.382, 5.936, 22.418], [7.609, 9.421, 19.815], [5.945, 8.323, 19.91], [0.574, 2.507, 17.935], [2.368, 1.76, 18.34], [2.495, 6.735, 18.347], [9.382, 4.565, 23.89], [2.61, 5.814, 20.152], [6.19, 1.523, 18.315], [5.883, 9.817, 23.89], [9.51, 1.401, 18.36], [0.424, 9.706, 15.817], [4.132, 3.271, 23.518], [0.891, 0.63, 14.589], [4.273, 0.744, 18.104], [1.335, 9.948, 12.704], [4.134, 0.465, 15.203], [7.748, 0.152, 18.281], [6.025, 6.013, 16.394], [4.116, 9.567, 19.64], [7.938, 1.108, 11.488], [7.948, 4.882, 11.982], [9.136, 5.525, 20.232], [2.382, 9.065, 15.814], [2.292, 7.263, 14.676], [7.92, 7.644, 14.649], [10.394, 3.134, 14.921], [8.927, 1.768, 16.441], [5.544, 8.072, 11.491], [4.221, 4.595, 14.397], [0.262, 8.268, 14.474]]}, "structure_after_r2SCAN": {"cell_angstrom": [10.5, 10.5, 29.0], "elements": "O O O O O Si O Si O O O O Si O Si O Si O Si O O O O Si O Si Si Si O Si O O O Si O Si Si O Si Si O O Si O O Si O Si O O O O O O O Si Si O O O O Si O O O O O O Si O O Si O O O O Hf O Hf Hf Hf Hf O O O O O O O Hf O O O O O O Hf O Hf Hf O O O O O O Hf O O O O Hf O Hf O O O Hf O Hf O O O O Hf O O O O O Hf Hf Hf O O Hf Hf O O Hf O Hf Hf Hf O O Dy Ba O O Dy O Dy O O Dy Ba Ba O Ba O O", "tags": "111010001010100110011111111010010001111111010010001100111010000001000010112111222221212221211121221211112122112121212222221122122212111112112112111111111111111111", "positions_angstrom": [[4.751, 1.314, 10.338], [2.546, 7.576, 9.61], [8.702, 7.028, 12.057], [7.817, 4.798, 7.823], [10.172, 3.944, 12.134], [1.522, 1.25, 6.072], [5.402, 3.393, 7.566], [4.64, 0.647, 6.204], [8.571, 9.303, 10.524], [2.52, 8.545, 5.252], [4.175, 4.55, 9.617], [1.077, 5.396, 6.553], [4.656, 0.128, 9.236], [9.558, 6.74, 7.784], [8.636, 4.002, 6.667], [9.442, 1.007, 9.139], [1.5, 7.027, 10.722], [3.071, 0.876, 5.958], [10.462, 2.067, 8.426], [6.859, 9.81, 13.2], [8.47, 4.948, 14.903], [7.911, 6.993, 9.635], [5.757, 1.617, 12.818], [0.175, 4.258, 10.626], [0.562, 3.003, 9.663], [7.39, 5.126, 16.097], [7.19, 0.828, 12.774], [1.106, 8.886, 5.97], [9.127, 10.136, 15.572], [4.436, 5.568, 5.571], [0.708, 10.421, 5.51], [3.39, 0.558, 12.526], [4.964, 9.688, 5.57], [10.241, 6.297, 6.365], [1.336, 2.779, 5.467], [4.9, 6.143, 13.376], [8.243, 1.011, 15.464], [1.355, 5.401, 10.679], [4.768, 4.392, 11.118], [9.145, 0.341, 10.603], [4.346, 5.813, 11.847], [9.341, 4.96, 9.941], [2.011, 4.146, 6.099], [10.469, 0.329, 11.507], [1.316, 8.785, 7.596], [4.153, 4.334, 8.051], [3.926, 3.193, 11.87], [5.995, 3.208, 6.042], [0.04, 7.7, 5.587], [4.352, 5.691, 7.192], [1.901, 7.671, 12.15], [6.486, 6.164, 13.317], [7.597, 3.036, 5.936], [9.241, 5.176, 5.698], [3.049, 10.148, 9.261], [4.406, 1.634, 11.875], [9.004, 7.756, 10.653], [9.753, 3.099, 7.408], [10.56, 7.66, 10.27], [5.626, 4.54, 5.177], [3.855, 8.33, 7.491], [4.02, 8.399, 5.862], [4.667, 7.1, 5.125], [5.421, 1.825, 5.438], [1.115, 1.322, 7.618], [5.614, 9.437, 9.521], [2.792, 3.655, 7.452], [5.012, 0.698, 7.788], [2.661, 8.774, 8.514], [3.067, 4.83, 5.057], [6.36, 4.248, 11.23], [8.626, 5.834, 8.753], [4.293, 7.594, 13.8], [6.009, 3.526, 19.104], [2.719, 2.429, 23.587], [8.194, 1.51, 13.89], [6.179, 7.218, 18.043], [4.588, 8.302, 17.611], [7.969, 8.827, 23.16], [2.717, 6.241, 22.065], [0.968, 8.828, 23.163], [0.969, 3.576, 23.162], [7.969, 7.354, 21.772], [9.844, 0.746, 19.917], [0.968, 10.078, 21.578], [8.158, 5.424, 17.622], [0.969, 2.105, 21.773], [6.22, 7.682, 23.586], [0.969, 4.828, 21.58], [7.811, 4.579, 19.52], [9.716, 10.121, 23.534], [9.815, 8.624, 19.592], [0.728, 7.404, 17.402], [3.235, 2.77, 16.179], [9.718, 2.429, 23.586], [0.883, 10.738, 17.657], [4.469, 8.827, 23.164], [7.968, 2.104, 21.772], [4.396, 4.778, 19.55], [6.218, 6.24, 22.064], [6.716, 1.068, 16.024], [8.374, 2.879, 18.8], [4.596, 5.725, 17.752], [3.238, 3.366, 19.03], [2.718, 7.68, 23.589], [2.549, 0.771, 19.815], [6.217, 0.991, 22.062], [9.718, 7.68, 23.588], [6.341, 0.752, 19.852], [2.497, 8.71, 19.14], [4.466, 4.826, 21.581], [0.984, 9.859, 19.548], [7.968, 10.078, 21.576], [9.59, 7.042, 18.34], [4.466, 10.077, 21.579], [6.259, 3.953, 16.309], [2.716, 10.122, 23.537], [2.718, 0.992, 22.063], [0.969, 7.355, 21.773], [9.718, 0.992, 22.061], [6.218, 2.431, 23.587], [6.218, 4.872, 23.539], [2.592, 5.798, 16.182], [6.263, 6.001, 19.823], [7.968, 3.576, 23.163], [4.468, 2.104, 21.774], [8.02, 8.156, 17.813], [4.468, 7.353, 21.776], [7.966, 4.828, 21.579], [2.715, 4.871, 23.539], [4.202, 4.468, 16.123], [9.719, 6.241, 22.064], [7.976, 9.688, 19.484], [6.284, 8.637, 19.563], [0.85, 2.9, 17.741], [2.593, 1.949, 17.959], [2.821, 7.169, 17.806], [9.718, 4.87, 23.536], [2.933, 6.194, 19.688], [6.462, 1.786, 18.078], [6.219, 10.122, 23.536], [9.814, 1.756, 18.083], [0.704, 9.694, 15.757], [4.468, 3.576, 23.164], [1.35, 0.557, 14.573], [4.565, 0.981, 17.794], [1.477, 9.939, 12.59], [4.562, -0.127, 15.06], [8.082, 0.448, 17.994], [6.571, 6.551, 16.078], [4.44, 9.86, 19.332], [7.912, 1.113, 11.345], [8.041, 4.883, 12.406], [9.456, 5.837, 19.885], [2.5, 8.685, 15.953], [2.246, 7.135, 14.442], [8.227, 7.954, 14.455], [10.968, 3.124, 14.624], [9.197, 2.126, 16.174], [5.85, 8.117, 11.318], [4.205, 4.977, 14.249], [0.458, 8.444, 14.235]]}, "notes_on_the_results": {"known_limit": "Where our DFT code holds a lanthanide's 4f shell in the core, it uses pslibrary's PAW files with an added f projector. That projector was set by agreement with VASP, so a repeat in VASP isn't wholly independent. "}, "run_times": ["melt and quench of 2 cells with the learned potential PET-MAD, 64 runs (162 atoms): 2,044 to 5,319 s each on 4 vCPUs (AMD EPYC, Intel Xeon).", "r²SCAN relaxation in our DFT code, 128 runs (162 atoms): 120 to 1,355 s each on 16 vCPUs (AMD EPYC, Intel Xeon).", "HSE06 single point in our DFT code, 4 runs (162 atoms): 487 to 841 s each on 16 vCPUs (AMD EPYC)."]}